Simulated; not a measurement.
{"formula": "YSc2SnC", "space_group": "P4/mmm", "property": "optical response and colour of a metal", "method": {"name": "r²SCAN", "program": "dft", "known_error": "In our tests on 21 metals, its reflectance near 633 nm missed the measured one by 4 percentage points in the median, but by 19 to 28 in copper, TiN and AuAl₂, and in an earlier test by 38 in VN."}, "notes": ["The spectrum is that of independent particles, without local fields or spin–orbit coupling. The free electrons' damping isn't calculated, but taken as 0.1 eV. The transitions between bands are smeared by 0.1 eV, and their lifetimes, which would smooth peaks and dips, are left out.", "A reflectance is a flat surface's at normal incidence, and the colour is that of its mirror reflection in daylight. They and ε are means over polarisations. The film is free-standing and has that mean ε, and the sunlight is AM1.5G. The sphere is far smaller than the wavelength, and a value for a range is a mean over photon energy. The dip is the lowest clear local minimum from 390 to 750 nm, and its place is only rough.", "The lowest plasmon is taken as the first energy at which ε₁ rises through zero with an ε₂ under 2, or under 5 if that zero is sharp. The strongest peak of energy loss can lie far higher."], "values": {"unscreened_plasma_energy_of_free_electrons_eV": 2.97, "polarisation_of_plasmon_and_onset": "none, as they are those of the mean ε", "lowest_plasmon_eV": 0.61, "interband_onset_eV": 0.68, "width_of_clear_window_above_plasmon_eV": 0.06, "reflectance_percent": {"450 nm": 41, "550 nm": 44, "633 nm": 46, "650 nm": 46}, "permittivity_at_633_nm": {"ε1": 8.0, "ε2": 17}, "dip_in_reflectance": {"wavelength_nm": 450, "reflectance_percent": 41}, "interband_ε2": {"0.5 eV": 0.05, "0.75 eV": 2.2, "1 eV": 8.7, "1.25 eV": 18, "1.5 eV": 17, "2 eV": 16, "3 eV": 17, "5 eV": 6.9}, "colour_CIELAB": {"L*": 72, "a*": 0, "b*": 3, "C*": 3}, "sunlight_absorbed_by_an_opaque_piece_percent": 55, "daylight_through_a_10_nm_film_percent": 28, "width_of_hyperbolic_range_eV": 0.0, "absorption_of_a_small_sphere_in_water_um2_per_um3": {"400 to 700 nm": 12, "700 to 1350 nm": 3.9}, "mean_interband_ε2_from_800_to_2500_nm": 9.5}, "structure": {"cell": {"a": 4.565, "c": 4.841}, "sites": [["Y", "1a", 0, 0, 0], ["Sc", "2e", 0, 0.5, 0.5], ["Sn", "1c", 0.5, 0.5, 0], ["C", "1b", 0, 0, 0.5]], "relaxed_in": "r²SCAN", "starting_structure": "a calculated one from the Alexandria database"}, "ground_state": {"method": "r²SCAN", "program": "dft", "energy_above_hull_meV_per_atom": 26, "magnetic_order": "none"}, "notes_on_the_results": {"notes": ["With the transitions between bands, the lowest plasmon lies at 0.61 eV, where the mean ε₁ rises through zero and ε₂, with the free electrons' part, is 4.2. With such a loss a zero counts only if its width is under a fifth of its energy, and this one's width is 0.09 eV, which depends on the assumed damping. By axis, the lowest plasmons are: 0.61 eV across c and 0.63 eV along c.", "Up to 8 eV, the mean ε₂ of the transitions between bands has local peaks of 18 at 1.4 eV and 20 at 3.2 eV. It first reaches 1 at 0.68 eV. It stays under 1 from the plasmon up to 0.68 eV, which is a clear window of 0.06 eV, less than the transitions are smeared by.", "At 633 nm, depending on the polarisation, it reflects 47% across c and 44% along c, a contrast of 3 points.", "Between 0.5 and 5 eV, a small sphere of it in water absorbs with its most prominent peak at 0.58 eV, where its cross-section for each volume is 13 μm² per μm³ and ε is −4.0 + 4.4i for the polarisation that absorbs most. By 5 eV that cross-section has risen further, to 72. The sphere's plasmon needs ε₁ near −3.5 and a small ε₂.", "From 3.17 eV to 3.36 eV, ε₁ is negative for one polarisation and positive for another, and that is the widest of several such stretches. But to count as hyperbolic it has to be larger in size than ε₂ in both, and no such range is 0.05 eV wide. Within that stretch it comes nearest at 3.26 eV, where ε is 3.7 + 19i across c and −3.9 + 21i along c."]}, "run_times": {"this_property": ["r²SCAN single point with independent-particle optics (5 atoms, 588 k-points, 294-point k-mesh for the optics, 72 bands, k·p interpolation between the k-points): 33 s on 4 vCPUs (AMD EPYC)."]}}